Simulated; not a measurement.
{"formula": "Ta2V0.917Mg0.083O6", "space_group": "P4_2/mnm", "property": "random alloy", "of": {"alloy": "Ta2V1-xMgxO6", "x": 0.083}, "method": {"name": "r²SCAN+U (U = 1 eV on V) on a special quasirandom cell of 108 atoms, at 0 K and without the entropy of mixing; the gap is HSE06's without spin–orbit coupling, from that cell's highest filled level to its lowest empty one", "program": "The DFT code, and icet 4.0 for the arrangement", "known_error": "In our tests on seven magnetic oxides of Ti or V, HSE06's gap was 0.9 to 2.2 eV wider than the measured one."}, "notes": ["The gap is that of one small arrangement, whose outermost levels may lie on a few atoms, so it can differ in a larger cell.", "In our tests two codes' mixing energies differed by up to 1.3 meV per atom, which here would be 0.15 eV in the interaction parameter.", "r²SCAN+U can choose the wrong magnetic order for an end member, or give one to a crystal that really has none.", "The cell holds a single Mg atom, so it shows an isolated impurity and no clusters.", "The distances are means over each shared site's 6 nearest atoms.", "The formation energy is relative to bcc Ta, V's fitted energy, hcp Mg and O₂'s fitted energy.", "Our list of phases has no other structure of this formula, so none was compared."], "values": {"band_gap_eV": 1.56, "mixing_energy_meV_per_atom": 0.1, "interaction_parameter_eV_per_shared_site": 0.008, "formation_energy_eV_per_atom": -3.049, "net_spin_moment_μB_per_atom": null, "mean_sizes_of_spin_moments_in_atomic_spheres_μB": {"V": 2.14}, "density_g_per_cm3": 8.07, "volume_Å3_per_atom": 11.58, "volume_above_vegards_law_percent": 0.0, "mean_nearest_neighbour_distances_Å": {"V–O": 2.12, "Mg–O": 2.1}}, "structure": {"cell": {"a": 4.774, "c": 9.15}, "sites": [["Ta", "4e", 0, 0, 0.3308], [{"V": 0.917, "Mg": 0.083}, "2a", 0, 0, 0], ["O", "4f", 0.3127, 0.3127, 0], ["O", "8j", 0.2954, 0.2954, 0.3235]], "relaxed_in": "r²SCAN+U", "starting_structure": "one between the relaxed Ta2VO6 and MgTa2O6, both begun in the structure of Ta2VO6, which is a measured one from the Crystallography Open Database"}, "ground_state": {"method": "r²SCAN+U", "program": "dft", "energy_above_hull_meV_per_atom": 0}, "notes_on_the_results": {"notes": ["The cell's spins were started in the antiferromagnetic order that was found for Ta2VO6. No other start was tried, so a lower state may exist, and a real alloy's spins may be disordered. The mixing energy is taken from each end member's own lowest state, which for MgTa2O6 has no moments.", "The cell's net moment of 0.03 μB per atom doesn't count as a value, since it depends on how this one arrangement shares the atoms between the two directions of spin.", "The structure is the supercell's average, in Ta2VO6's symmetry, and the atoms lie up to 0.04 Å from its sites. A learned potential took the relaxation's first steps, and DFT finished it.", "The MgTa₂O₆ on the hull lies 6 meV per atom below a measured form, which is in space group P4_2/mnm (COD 2002433)."]}, "run_times": {"this_property": ["r²SCAN+U single point, 7 runs (18 atoms): from 8 s (100 k-points, light settings) to 17 s (192 k-points, spin-polarised) on 4 vCPUs (AMD EPYC), summing to 82 s.", "r²SCAN+U single point, 7 runs (spin-polarised): from 8 s (18 atoms, 256 k-points) to 9.5 min (108 atoms, 45 k-points) on 16 vCPUs (AMD EPYC), summing to 11 min.", "r²SCAN+U relaxation, 2 runs (spin-polarised): 11 s (18 atoms, 100 k-points, 6 steps) and 6.8 min (108 atoms, 18 k-points, 5 steps) on 16 vCPUs (AMD EPYC).", "r²SCAN+U single point with band energies, 5 runs (spin-polarised): from 20 s (36 atoms, 32 k-points, bands at 14 k-points) to 17 min (108 atoms, 45 k-points, bands at 84 k-points) on 16 vCPUs (AMD EPYC), summing to 33 min.", "r²SCAN+U+SOC single point with band energies (36 atoms, 32 k-points, bands at 14 k-points): 4.9 min on 16 vCPUs (AMD EPYC).", "The learned potential PET-MAD, first guess at the structure, which DFT may not use (18 atoms): 14 s on 4 vCPUs (Intel Xeon).", "r²SCAN single point, 2 runs (18 atoms): 11 s (75 k-points, spin-polarised) and 11 s (192 k-points) on 4 vCPUs (AMD EPYC).", "r²SCAN relaxation (18 atoms, 75 k-points, 6 steps): 9 s on 4 vCPUs (AMD EPYC).", "r²SCAN single point with band energies (18 atoms, 192 k-points, bands at 59 k-points): 8 s on 16 vCPUs (AMD EPYC).", "r²SCAN single point with band energies, 2 runs (18 atoms, 192 k-points): 11 s (bands at 10 k-points) and 12 s (bands at 7 k-points) on 4 vCPUs (AMD EPYC).", "The learned potential PET-OMat, relaxations of the shaken end members, with the choice of their supercell (108 atoms): 38 s on 4 vCPUs (Intel Xeon).", "icet and the learned potential PET-OMat, search for a special quasirandom structure, and its relaxation to start DFT from (108 atoms): 24 s on 4 vCPUs (Intel Xeon).", "HSE06 single point with band energies (108 atoms, 8 k-points, bands at 3 k-points, spin-polarised): 18 min on 32 vCPUs (AMD EPYC).", "Together these used 25 vCPU-hours.", "Of these, the runs added for a random alloy's supercell (methods run: r²SCAN+U, a learned potential, r²SCAN, HSE06) used 23 vCPU-hours.", "A calculation may also rest on runs that weren't added for it.", "Its runs, timed or not, include those on its pure end members."]}}